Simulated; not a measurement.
{"formula": "Al2TiI2Br6", "space_group": "C2/m", "property": "altermagnetism and spin splitting", "method": {"name": "r²SCAN+U+rVV10 (U = 1.4 eV on Ti)", "program": "dft", "known_error": "Its classing of a given order agreed with a second analysis for all 137 antiferromagnets in our tests, so it is as sure as the calculated order and structure."}, "notes": ["The values leave out spin–orbit coupling.", "The remaining notes are on the crystal's structure and ground state.", "In our tests on five chlorides and bromides, the gap in r²SCAN with a U was up to 1.5 eV too narrow.", "r²SCAN+U+rVV10 can choose the wrong magnetic order, or give one to a crystal that really has none."], "caution": "The crystal's structure or ground state is in some doubt; see the notes after the results.", "structure": {"cell": {"a": 13.709, "b": 8.237, "c": 6.617, "beta": 92.66}, "sites": [["Al", "4i", 0.1736, 0, 0.6354], ["Ti", "2a", 0, 0, 0], ["I", "4i", 0.1817, 0, 0.2505], ["Br", "4i", 0.3314, 0, 0.7547], ["Br", "8j", 0.083, 0.2197, 0.7519]], "relaxed_in": "r²SCAN+U+rVV10 (U = 1.4 eV on Ti)", "starting_structure": "a calculated one from the Open Quantum Materials Database"}, "values": {"is_altermagnet": false, "largest_spin_moment_within_a_sphere_μB": 1.63}, "ground_state": {"method": "r²SCAN+U+rVV10", "program": "dft", "energy_above_hull_meV_per_atom": 11, "magnetic_order": "antiferromagnetic"}, "notes_on_the_results": {"notes": ["In the calculated order, spins are opposed in all of the Ti–Ti pairs at 6.62 Å and in all at 8.00 Å. The real crystal's pattern can be another.", "It isn't an altermagnet, since a translation takes one spin's atoms to the other's, which makes the two spins' bands the same at every k-point. None of the orders that were searched is one.", "The remaining notes are on the crystal's structure and ground state.", "The crystal's relaxation moved far from the starting structure."]}}